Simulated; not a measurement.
{"formula": "CsCeCuS3", "space_group": "Cmcm", "property": "lattice thermal conductivity", "of": {"temperature_K": 300}, "method": {"name": "the phonons' Boltzmann equation with three-phonon, four-phonon and isotope scattering, and wave-like tunnelling between branches, on forces from r²SCAN+rVV10", "program": "The DFT code, phono3py 4.13 and FourPhonon 1.3, with our own scripts for the force constants", "known_error": "In our test of r²SCAN near 300 K on 44 crystals that are bonded in three dimensions, it lay typically 13% above single crystals' measured values and 50% above polycrystals', and one in ten was off by a factor of 2."}, "notes": ["The crystal is taken as perfectly ordered, and any mixing of its elements on one kind of site, as in a solid solution, would usually lower the conductivity, and greatly if their masses differ widely.", "The conductivity is a mean over directions, for the perfect lattice as it is at 0 K, whether or not that survives to this temperature.", "The force constants were fitted to the forces in 118 randomly displaced supercells, with Born charges found by perturbation theory with r²SCAN.", "The strongest bonds set the cubic forces' share, which says little of a loosely held atom.", "The carriers' medians are weighted by the heat that each mode carries, and that of the free path needn't be the product of the other two. These medians follow whichever modes still carry the heat, so more scattering can raise them.", "The carriers' speed along a direction is only its part that way, and the figures that name no direction are of the mean.", "Branches are counted from the lowest at each wavevector.", "The phonons' mesh has 750 wavevectors, and a listed mode's share of the heat is that of all its equivalent wavevectors together. The modes nearest Γ also stand for the longer waves that the mesh misses, so their shares, and those of the lowest frequencies, depend on the mesh.", "Tunnelling between branches is in the conductivity, and is left out of the shares of the heat and of the medians.", "An element's sites are numbered in the order in which the structure lists them.", "Wavevectors q are in the reciprocal axes of the conventional cell.", "The remaining notes are on the crystal's structure and ground state.", "r²SCAN leaves the 4f electron of trivalent Ce at the Fermi level, which can make an insulator a metal. A partly filled 4f shell has several states in r²SCAN, and a calculation can end in one that is up to 0.1 eV per atom above the lowest.", "r²SCAN+rVV10 puts Cu's and Ag's filled d levels too high, so such a compound's gap is typically 0.6 to 1.1 eV too narrow, and can close."], "caution": "The crystal's structure or ground state is in some doubt; see the notes after the results.", "values": {"conductivity_W_per_m_K": 2.3, "conductivity_by_axis_W_per_m_K": {"a": 3.2, "b": 1.1, "c": 2.6}, "isotopically_pure_conductivity_W_per_m_K": 2.3, "conductivity_in_100_nm_grains_W_per_m_K": 1.8, "conductivity_by_axis_within_one_100_nm_grain_W_per_m_K": {"a": 2.5, "b": 0.77, "c": 2.1}, "frequency_below_which_heat_is_carried_in_100_nm_grains_cm-1": {"50%": 59, "90%": 143}, "percent_of_heat_by_the_lowest_three_branches_in_100_nm_grains": 41, "lattice_thermal_diffusivity_mm2_per_s": 1.6, "isochoric_heat_capacity_MJ_per_m3_K": 1.47, "heat_carriers": {"median_free_path_nm": 16, "median_speed_km_per_s": 1.7, "median_lifetime_ps": 11, "percent_of_heat_capacity_that_carries_half_the_heat": 2.9}, "heat_carriers_along_the_best_direction": {"median_speed_km_per_s": 1.3, "median_lifetime_ps": 11, "percent_of_heat_capacity_that_carries_half_the_heat": 2.2}, "heat_carriers_along_the_worst_direction": {"median_speed_km_per_s": 1.3, "median_lifetime_ps": 16, "percent_of_heat_capacity_that_carries_half_the_heat": 0.36}, "frequency_below_which_heat_is_carried_cm-1": {"50%": 51, "90%": 133}, "percent_of_heat_by_frequency_cm-1": {"0 to 50": 50, "50 to 100": 35, "100 to 150": 8, "150 to 200": 0, "200 to 250": 2, "250 to 300": 3, "over 300": 2}, "percent_of_heat_by_branch": {"1": 12, "2": 17, "3": 22, "4": 8, "5": 4, "6": 4, "7 to 36": 34}, "modes_that_carry_the_most_heat": [{"branch": 3, "at": "q = (1/15, 0, 0)", "equivalent_wavevectors": 2, "frequency_cm-1": 24, "speed_km_per_s": 4.1, "lifetime_ps": 42, "percent_of_heat": 2.2}, {"branch": 3, "at": "q = (0, 1/5, 0)", "equivalent_wavevectors": 2, "frequency_cm-1": 14, "speed_km_per_s": 3.1, "lifetime_ps": 91, "percent_of_heat": 1.9}, {"branch": 2, "at": "q = (1/15, 0, 0)", "equivalent_wavevectors": 2, "frequency_cm-1": 14, "speed_km_per_s": 2.4, "lifetime_ps": 97, "percent_of_heat": 1.7}, {"branch": 3, "at": "q = (1/15, 1/5, 0)", "equivalent_wavevectors": 4, "frequency_cm-1": 27, "speed_km_per_s": 3.9, "lifetime_ps": 23, "percent_of_heat": 1.7}, {"branch": 3, "at": "q = (0, 0, 1/5)", "equivalent_wavevectors": 2, "frequency_cm-1": 29, "speed_km_per_s": 3.5, "lifetime_ps": 33, "percent_of_heat": 1.5}, {"branch": 2, "at": "q = (0, 0, 1/5)", "equivalent_wavevectors": 2, "frequency_cm-1": 16, "speed_km_per_s": 2.4, "lifetime_ps": 70, "percent_of_heat": 1.5}, {"branch": 2, "at": "q = (1/15, 1/5, 1/5)", "equivalent_wavevectors": 8, "frequency_cm-1": 26, "speed_km_per_s": 2.5, "lifetime_ps": 23, "percent_of_heat": 1.3}, {"branch": 3, "at": "q = (0, 1/5, 1/5)", "equivalent_wavevectors": 4, "frequency_cm-1": 31, "speed_km_per_s": 3.3, "lifetime_ps": 21, "percent_of_heat": 1.3}], "heat_capacity_weighted_anharmonic_linewidth_percent_of_frequency": 2.4, "cubic_forces_at_classical_thermal_displacements_percent_of_harmonic": 20, "four_phonon_percent_of_heat_carrying_phonons_scattering": 14, "tunnelling_percent_of_conductivity": 5}, "structure": {"cell": {"a": 4.023, "b": 15.088, "c": 10.41}, "sites": [["Cs", "4c", 0, 0.2606, 0.25], ["Ce", "4a", 0, 0, 0], ["Cu", "4c", 0, 0.5351, 0.25], ["S", "4c", 0, 0.9488, 0.25], ["S", "8f", 0, 0.3852, 0.5625]], "relaxed_in": "r²SCAN+rVV10", "starting_structure": "a calculated one from the Materials Project"}, "ground_state": {"method": "r²SCAN+rVV10", "program": "dft", "energy_above_hull_meV_per_atom": 0, "magnetic_order": "none"}, "notes_on_the_results": {"notes": ["The conductivity would be 19% higher without four-phonon scattering, and 2% lower in the relaxation-time approximation.", "Our own correction for the longest sound waves, which phono3py's mesh samples poorly, gives 8% of the conductivity.", "The grains' walls are taken to scatter every phonon. The conductivity in grains includes 0.12 W/(m K) of tunnelling, which was calculated again with the walls' scattering added to the modes' widths. The values by axis within one grain include tunnelling.", "Tunnelling isn't calculated again for the mean values without four-phonon scattering and with one isotope of each element, but is held at 0.12 W/(m K).", "By the fitted force constants, the lowest optical mode at Γ is 50 cm⁻¹, with 50% of its kinetic energy on Cs, 32% on Ce and 13% on S; and the lowest mode of the waves that double the cell, at q = (0, 0, 1/2), is 29 cm⁻¹, moving the atoms mostly along b, with 38% of its kinetic energy on Cs, 29% on Ce, 20% on S (14% on S2) and 13% on Cu. Under 40 cm⁻¹ the fit can be off by tens of cm⁻¹, and can hide a weak instability. A mode can be low because its atoms are heavy, so these shares needn't show which atom is held most loosely.", "A separate calculation of its harmonic spectrum, by frozen waves, found no imaginary mode at its own wavevectors.", "The remaining notes are on the crystal's structure and ground state.", "Its Ce comes out tetravalent, with no moment, which is doubtful in a compound without N, O, F or Cl: in our tests Ce was trivalent in all 30 such compounds that had a gap and a measured structure, though most of their formulas ask for that. So the real crystal, if it exists, may have moments on Ce, and then a narrower gap or none, whatever the method's usual error."]}, "run_times": {"this_property": ["Drawing of randomly displaced supercells: 2 s on 4 vCPUs (AMD EPYC).", "r²SCAN+rVV10 single point, 122 runs: from 10 s (48 atoms, 4 k-points) to 48 s (60 atoms, 18 k-points) on 16 vCPUs (AMD EPYC), summing to 36 min.", "r²SCAN DFPT permittivity and Born charges with their ground state (12 atoms, 80 k-points, 80-point k-mesh for the field's response in a reduced basis, 336-point k-mesh for the sum of the electric susceptibility): 4.2 min on 16 vCPUs (AMD EPYC).", "phono3py and FourPhonon, phonon Boltzmann transport with three-phonon scattering and randomly sampled four-phonon processes, after a fit of force constants to given forces (12 atoms, 750 three-phonon q-points): 3.9 min on 16 vCPUs (AMD EPYC).", "Together these used 12 vCPU-hours."]}}